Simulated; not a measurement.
{"film": "amorphous In–Ga–Zn oxide (In:Ga:Zn = 1:1:4)", "defect": "two H in an oxygen vacancy", "method": "Plane-wave PAW DFT in our DFT code, at the one k-point (¼, ¼, ¼) and at the film's own fixed lattice. r²SCAN found the structures, with the middle of a smooth cutoff at 330 eV in the searches and then at 540 eV. HSE06, DD-PBE0 and HISS are single points at those structures, at 510 eV. DD-PBE0 has 1/ε∞ = 0.272 of exact exchange, by the film's calculated ε∞, and HISS is a double range-separated hybrid. An even number of electrons was relaxed without spin, and then tested for a lower magnetic state in r²SCAN, but in the hybrids only at saddles with a narrow gap. \"HSE06, relaxed\" is no single point, but has each structure converged again in HSE06. At each charge DFT relaxed starting structures about the site, and for a full shell that stayed there a learned potential proposed more. The lowest form at the site was taken, which needn't be the lowest in the cell. Where hops were searched, it then settled, step by step, into any lower minimum that it reaches with its electrons kept, either over less than 0.2 eV or, if that minimum is no hop away, by a way no higher than its lowest hop. Values are for the settled form unless they say otherwise. At charge 0 only forms with both H on metals were searched, and others may lie lower. At +2, which was searched less widely, the pair is H₂, or one H on metal with a hydroxyl near it. A formation energy has the Fermi level at the conduction edge, counts O from ½O₂ and H from ½H₂ at rest, and has Kumagai and Oba's correction for a charge's images. A level (q/q′) is the Fermi level at which those charges tie. Levels are counted from the same method's conduction edge in the perfect cell, with its atoms at rest, so a negative one is in the gap and a positive one in the band. A hop moves an O or H by over 1.5 Å to another site, or changes what an H is bonded to. It keeps any trapped electrons at every minimum and saddle on its way, and in r²SCAN has a barrier back of at least 0.15 eV. Its barrier is r²SCAN's highest saddle over the start, with no zero-point energy or correction for images. Where it has several, those within 0.1 eV of that one were tested too, and some lower ones, as where its prefactor is large. Its rate adds the waiting time over any of them that lengthens the wait by a quarter or more in some method. An untested one may still be the slowest. A rate is along that one way, and counts no time in any minimum but the start. A hop's end may fall further. A single hop may be undone, so these aren't the activation energies of diffusion. Rates are from harmonic transition-state theory with quantum modes and no thermal expansion, times Skodje and Truhlar's tunnelling factor for a parabolic barrier. A prefactor is one saddle's rate divided by exp(−barrier/kT), so it includes the zero-point energy, which the barrier leaves out. Every method's rate has r²SCAN's prefactor, in which any other mode within 15 cm⁻¹ of zero counts as 15. A site that has no such form, as one that traps nothing, has no value. A hop is a site's lowest of its sort in r²SCAN, even where the defect would sooner ionise. A site has no value where none of that sort was converged, and may have none where its search suggests a lower one, so those that have one needn't be typical. Nor has it one in a method in which the hop is shallow, with a filled level at its start or a counted saddle over the conduction edge or within 0.3 eV of it. Two sites of a cell that give the same values, as where they lead to one form, count once. Each quantity is over the sites that have it in all the methods shown, and a method that lacks over a fifth of its sites isn't shown. Sites are grouped by the metals about the vacant site, the hydroxyl's O or the hydride, and for a level about the O that was taken out.", "film's_making": "The film is modelled by 6 cubic, periodic and stoichiometric cells of 156 atoms, with no surface and no hydrogen of their own. A learned potential cooled each from a melt, at 10 K/ps from 1,900 to 700 K, at no pressure. 2 more of this film's cells were dropped for beginning to crystallise. r²SCAN relaxed the cells to zero pressure, though a cube keeps a shear stress of about 1 GPa, and aged them: it put a vacancy (neutral, and +2) or a proton at each O, or a hydride beside each metal atom, relaxed, undid that and relaxed again, and kept any form that was over 0.04 eV lower with no O–O or metal–metal bond. A wider search can still find lower ones. A sputtered or ALD film isn't made so, and its structure may differ.", "known_errors": {"levels": "At 34 sites r²SCAN's search was repeated with twice the effort and another seed. Of their 60 forms, 49 kept their energy within 0.05 eV. Seven came out lower, by up to 0.4 eV (about 30% of r²SCAN's gap), and four higher, by up to 0.75. Forms in five compositions were relaxed again in cells eight times as large, in r²SCAN at the lower cutoff and with no new search. Some bare vacancies then gave their electrons to the band, and fell by 0.4 to 1.5 eV (30% of r²SCAN's gap or more), so the small cell can hold forms that a film wouldn't. They were all three neutral ones whose filled level lay within 0.3 eV of the conduction edge, three of 13 from there to 0.7, and seven of nine at +1 within 0.6, but none of 13 deeper forms. With electrons kept at the defect, 39 levels moved by 0.05 eV (root mean square; 4% of that gap), and 81 formation energies by 0.06, but 20 others, in which more than five atoms move over 0.5 Å, by 0.18 (15%). At the same structures, 16 r²SCAN levels differed in VASP by 0.04 eV, and 40 formation energies by 0.07 (root mean squares; 3 and 5% of the gap). From each method's conduction edge, 29 levels lay on average 0.57 eV higher in r²SCAN than in the RPA with G₀W₀'s edge, and 0.40 higher in HSE06 (19 and 14% of G₀W₀'s gap). DD-PBE0's and HISS's differed from the RPA's by 2 and 5% of it (root mean squares), though their gaps are 17% wider.", "hops": "At 34 sites r²SCAN's search was repeated with twice the effort and another seed. Of their 50 lowest barriers, 37 stayed within 0.05 eV. The rest moved by a median of 24%, and three several-fold, mostly as the defect began in another form. At the full cutoff and with opposite finite differences, 12 hops' r²SCAN prefactors moved by 0.08 of a decade (root mean square; 20%), but the harmonic approximation itself wasn't tested. Converged again in cells eight times as large, in r²SCAN at the lower cutoff, 61 barriers moved by 0.10 eV (root mean square; 12% of their mean), and most where the defect rearranges the film widely. Nine more had saddles whose filled level lay over r²SCAN's conduction edge or within 0.3 eV of it, and at least four of those ionised. Even with their electrons kept at the defect, the nine fell by 25% on average (17% in HSE06 at those structures), and two by over 75%. At the same structures, 31 r²SCAN barriers differed in VASP by 0.05 eV (root mean square; 6%). Against the RPA at the same structures, 36 barriers of defects with H were on average 12% lower in r²SCAN, and 7 to 8% in HSE06 and DD-PBE0, while HISS's scattered by 12%. For 24 of bare vacancies, the root mean square difference was 5% in HSE06 and DD-PBE0, 10% in r²SCAN and 14% in HISS."}, "lab_check": {"levels": "We found no measured thermodynamic level or formation energy of this defect in an amorphous film, so those and their trends with composition are unchecked. HSE06's gap of amorphous InGaZnO₄ is 21% under measured ones, and DD-PBE0's and HISS's are 8 to 9% over.", "hops": "We found no measured barrier or rate that is known to be this defect's, so these values are unchecked. Models of films' anneals and transistors' drift that were built on like calculations have missed their tests against measurements."}, "density_g/cm³": 5.7, "sites": "6 in 6 cells, each chosen at random, apart from its cell's others", "of_which_are_in_a_lower_form_of_their_cell,_to_which_the_defect_led,_and_needn't_be_typical": 1, "mean_gap_eV": {"HISS": 3.27}, "other_sites_by_their_stable_charge_at_the_conduction_edge,_before_any_hop": {"HISS": {"+2": 4, "0": 2}}, "the level (+2/0) from the conduction edge, in eV": {"sites": 5, "mean": {"HISS": 0.05}, "standard_deviation": {"HISS": 0.22}, "least": {"HISS": -0.3}, "most": {"HISS": 0.24}}, "the level (+2/0) from the conduction edge once each charge has made the most downhill of its lowest few hops, if any, in eV": {"sites": 5, "mean": {"HISS": -0.03}, "standard_deviation": {"HISS": 0.21}, "least": {"HISS": -0.3}, "most": {"HISS": 0.24}}, "the formation energy at charge +2, in eV": {"sites": 5, "mean": {"HISS": 3.73}, "standard_deviation": {"HISS": 0.35}, "least": {"HISS": 3.28}, "most": {"HISS": 4.18}}, "the formation energy at charge 0, in eV": {"sites": 6, "mean": {"HISS": 3.82}, "standard_deviation": {"HISS": 0.45}, "least": {"HISS": 3.15}, "most": {"HISS": 4.32}}, "the energy of filling the same site's vacancy from H₂, from charge 0 to 0, for each H and with electrons at the conduction edge, in eV": {"sites": 4, "mean": {"HISS": -0.08}, "standard_deviation": {"HISS": 0.24}, "least": {"HISS": -0.29}, "most": {"HISS": 0.16}}, "the energy of filling the same site's vacancy from H₂, from charge +2 to 0, for each H and with electrons at the conduction edge, in eV": {"sites": 4, "mean": {"HISS": -0.57}, "standard_deviation": {"HISS": 0.2}, "least": {"HISS": -0.76}, "most": {"HISS": -0.34}}, "the barrier of the lowest hop found at charge 0 (from two H on metals to one H on metal and a hydroxyl), in eV": {"sites": 6, "mean": {"HISS": 1.72}, "standard_deviation": {"HISS": 0.28}, "least": {"HISS": 1.43}, "most": {"HISS": 2.13}}, "log10 of the rate per second of the lowest hop found at charge 0 (from two H on metals to one H on metal and a hydroxyl), at 100 °C": {"sites": 6, "mean": {"HISS": -9.1}, "standard_deviation": {"HISS": 3.5}}, "log10 of the rate per second of the lowest hop found at charge 0 (from two H on metals to one H on metal and a hydroxyl), at 250 °C": {"sites": 6, "mean": {"HISS": -2.8}, "standard_deviation": {"HISS": 2.6}}, "log10 of the rate per second of the lowest hop found at charge 0 (from two H on metals to one H on metal and a hydroxyl), at 400 °C": {"sites": 6, "mean": {"HISS": 0.7}, "standard_deviation": {"HISS": 2.1}}, "log10 of the rate per second of the lowest hop found at charge 0 (H moves among the metals), at 100 °C": {"sites": 6, "mean": {"HISS": 1.5}, "standard_deviation": {"HISS": 7.3}}, "log10 of the rate per second of the lowest hop found at charge 0 (H moves among the metals), at 250 °C": {"sites": 6, "mean": {"HISS": 4.7}, "standard_deviation": {"HISS": 5.4}}, "log10 of the rate per second of the lowest hop found at charge 0 (H moves among the metals), at 400 °C": {"sites": 6, "mean": {"HISS": 6.4}, "standard_deviation": {"HISS": 4.4}}, "log10 of the rate per second of the lowest hop found at charge 0 (from two H on metals to H₂), at 100 °C": {"sites": 6, "mean": {"HISS": -11.0}, "standard_deviation": {"HISS": 5.0}}, "log10 of the rate per second of the lowest hop found at charge 0 (from two H on metals to H₂), at 250 °C": {"sites": 6, "mean": {"HISS": -4.0}, "standard_deviation": {"HISS": 3.8}}, "log10 of the rate per second of the lowest hop found at charge 0 (from two H on metals to H₂), at 400 °C": {"sites": 6, "mean": {"HISS": -0.1}, "standard_deviation": {"HISS": 3.1}}}